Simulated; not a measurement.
{"film": "amorphous In–Zn oxide (In:Zn = 1:5)", "defect": "one added H", "series": "Added H atoms in amorphous In–Zn oxide (In:Zn = 1:5), from site to site", "method": "Plane-wave PAW DFT in our DFT code, at the one k-point (¼, ¼, ¼) and at the film's own fixed lattice. r²SCAN found the structures, with the middle of a smooth cutoff at 330 eV in the searches and then at 540 eV. HSE06, DD-PBE0 and HISS are single points at those structures, at 510 eV. DD-PBE0 has 1/ε∞ = 0.253 of exact exchange, by the film's calculated ε∞, and HISS is a double range-separated hybrid. An even number of electrons was relaxed without spin, and then tested for a lower magnetic state in r²SCAN, but in the hybrids only at saddles with a narrow gap. \"HSE06, relaxed\" is no single point, but has each structure converged again in HSE06. At each charge DFT relaxed starting structures about the site, and for a full shell that stayed there a learned potential proposed more. The lowest form at the site was taken, which needn't be the lowest in the cell. Where hops were searched, it then settled, step by step, into any lower minimum that it reaches with its electrons kept, either over less than 0.2 eV or, if that minimum is no hop away, by a way no higher than its lowest hop. Values are for the settled form unless they say otherwise. H was searched throughout one sphere, of radius 3.5 Å about an O, so its forms lie at different places. At +1 it's a hydroxyl. At −1 it was searched as H⁻ on metal, and separately as a hydroxyl beside two electrons that metals trap within 4.2 Å of the H, and a level takes the lower of those in each method unless it says otherwise. That second search mostly began by drawing two metals together as the O between them made way. It had no learned potential, hops or settling, so how fast its form arises is unknown, and charge 0 wasn't started from it. A hop moves an O or H by over 1.5 Å to another site, or changes what an H is bonded to. It keeps any trapped electrons at every minimum and saddle on its way, and in r²SCAN has a barrier back of at least 0.15 eV. Its barrier is r²SCAN's highest saddle over the start, with no zero-point energy or correction for images. Where it has several, those within 0.1 eV of that one were tested too, and some lower ones, as where its prefactor is large. Its rate adds the waiting time over any of them that lengthens the wait by a quarter or more in some method. An untested one may still be the slowest. A rate is along that one way, and counts no time in any minimum but the start. A hop's end may fall further. A single hop may be undone, so these aren't the activation energies of diffusion. Climbing-image nudged elastic bands (NEBs) ran towards the likeliest neighbouring minima. A saddle was sought at each hump, and any that converged was relaxed down both sides, until saddles, or NEBs with no hump, joined the two ends, or a few rounds had run. The lowest hops found are given, with each sort of end in turn. Rates are from harmonic transition-state theory with quantum modes and no thermal expansion, times Skodje and Truhlar's tunnelling factor for a parabolic barrier. A prefactor is one saddle's rate divided by exp(−barrier/kT), so it includes the zero-point energy, which the barrier leaves out. Every method's rate has r²SCAN's prefactor, in which any other mode within 15 cm⁻¹ of zero counts as 15. The modes are the whole cell's, at the lower cutoff. Structures and charges are r²SCAN's. In, Ga and Zn count as bonded to O within 2.65, 2.35 and 2.5 Å, and to H within 2.45, 2.2 and 2.25. A bond to O is broken or made if it passes that by 0.15 Å on both sides. Coordinates are in Å from the O, the vacant site, the H or the middle of two H.", "film's_making": "The film is modelled by 6 cubic, periodic and stoichiometric cells of 150 atoms, with no surface and no hydrogen of their own. A learned potential cooled each from a melt, at 30 K/ps from 1,900 to 700 K, at no pressure. Most compositions were cooled more slowly, but those like this one then tend to crystallise. 2 more of this film's cells were dropped for beginning to crystallise. r²SCAN relaxed the cells to zero pressure, though a cube keeps a shear stress of about 1 GPa, and aged them: it put a vacancy (neutral, and +2) or a proton at each O, or a hydride beside each metal atom, relaxed, undid that and relaxed again, and kept any form that was over 0.04 eV lower with no O–O or metal–metal bond. A wider search can still find lower ones. A sputtered or ALD film isn't made so, and its structure may differ.", "known_errors": "At 34 sites r²SCAN's search was repeated with twice the effort and another seed. Of their 50 lowest barriers, 37 stayed within 0.05 eV. The rest moved by a median of 24%, and three several-fold, mostly as the defect began in another form. At the full cutoff and with opposite finite differences, 12 hops' r²SCAN prefactors moved by 0.08 of a decade (root mean square; 20%), but the harmonic approximation itself wasn't tested. Converged again in cells eight times as large, in r²SCAN at the lower cutoff, 61 barriers moved by 0.10 eV (root mean square; 12% of their mean), and most where the defect rearranges the film widely. Nine more had saddles whose filled level lay over r²SCAN's conduction edge or within 0.3 eV of it, and at least four of those ionised. Even with their electrons kept at the defect, the nine fell by 25% on average (17% in HSE06 at those structures), and two by over 75%. At the same structures, 31 r²SCAN barriers differed in VASP by 0.05 eV (root mean square; 6%). Against the RPA at the same structures, 36 barriers of defects with H were on average 12% lower in r²SCAN, and 7 to 8% in HSE06 and DD-PBE0, while HISS's scattered by 12%. For 24 of bare vacancies, the root mean square difference was 5% in HSE06 and DD-PBE0, 10% in r²SCAN and 14% in HISS. ", "lab_check": "We found no measurement of single hops in a film, or of H⁻'s, so only H⁺'s long-range diffusion was tested. For H⁺ in crystalline In₂O₃, HSE06's diffusivity at 450 °C was 6 times the measured one, within our bar of 30 times, but its activation energy was 44% (0.21 eV) too high, which misses our bar of 25%. In amorphous InGaZnO₄, HSE06's diffusivity (a geometric mean of eight cells) was off from four measured ones by a factor of 12 (from the logarithms' root mean square), within the bar of 30, being about 12 times too low at 100 °C and 19 times too high at 400. Its activation energy was 54% (0.44 eV) over the slope through those four, which misses the bar of 25%, and the other methods' were 46 to 68% over. The search was widened after the first comparison, in which HSE06 had a factor of 14 and 61%. The four are from one study, by way of a later paper's figure, of films rich in H whose ratio we took to be 1:1:1, and don't lie on one line: deuterium's slope up to 200 °C is 0.89 eV, and H's from 300 °C is 1.29. In crystalline ZnO, where we set no bar as measured slopes disagree, HSE06's diffusivity at 300 °C was about 85 times two measured ones, which traps may lower. Models of films' anneals and transistors' drift that were built on like calculations have missed their tests against measurements.", "cell": {"atoms": "In12 Zn60 O78", "side_Å": 12.29, "film's_density_g/cm³": 5.92}, "site": "cell 4, site 76, an O that was chosen at random, apart from its cell's others", "charges": [{"charge": "+1", "start": {"hydrogen_is": "a hydroxyl", "hydrogen": [{"nearest_O_Å": 1.022, "next_O_Å": 1.56, "between_those_O_Å": 2.58, "nearest_O's_metals": "Zn at 1.99 Å (4 O), Zn at 2.07 Å (4 O), In at 2.17 Å (5 O)", "Bader_charge_e": 0.63}]}, "search": "17 relaxations at neighbouring places, 45 NEBs and 49 saddles", "hops": [{"hop": "the proton moves to another O", "saddles_on_the_way": 1, "H_moves_Å": [1.49], "film's_change": {"furthest_move": "Zn by 1.00 Å", "move_over_0.5_Å": "2 Zn and 3 O", "bonds_broken": "1 In–O and 2 Zn–O", "bonds_made": "4 Zn–O"}, "saddle": {"its_unstable_mode_moves_most": "H", "hydrogen": [{"nearest_O_Å": 1.214, "next_O_Å": 1.24, "between_those_O_Å": 2.43, "nearest_O's_metals": "Zn at 2.07 Å (4 O), Zn at 2.13 Å (4 O), Zn at 2.22 Å (4 O), In at 2.23 Å (5 O)", "Bader_charge_e": 0.61}], "atoms_within_3.5_Å_of_the_moving_H_xyz": "H 0.00 0.00 0.00; O 0.60 0.30 -1.01; O -0.85 -0.41 0.80; In -1.50 -0.15 -1.62; Zn 0.35 0.04 2.38; Zn 2.58 0.59 -0.05; Zn -0.32 -2.41 1.17; O 1.99 0.85 1.69; Zn 0.33 2.23 -1.88; Zn 1.73 -0.94 -2.22; In -2.97 0.14 1.34; O -0.42 -3.23 -0.54; O -3.16 0.76 -0.75; O -0.91 1.19 -3.11; O 0.65 -1.86 2.85; O -0.42 2.96 1.76", "imaginary_wavenumber_cm⁻¹": 958}, "end": {"hydrogen_is": "a hydroxyl", "hydrogen": [{"nearest_O_Å": 0.995, "next_O_Å": 1.71, "between_those_O_Å": 2.68, "nearest_O's_metals": "Zn at 2.04 Å (4 O), Zn at 2.18 Å (4 O), In at 2.25 Å (5 O)", "Bader_charge_e": 0.61}]}, "end_over_the_start_eV": {"r²SCAN": 0.38, "HSE06": 0.37, "DD-PBE0": 0.37, "HISS": 0.41, "HSE06, relaxed": 0.37}, "barrier_eV": {"r²SCAN": 0.58, "HSE06": 0.61, "DD-PBE0": 0.62, "HISS": 0.71, "HSE06, relaxed": 0.6}, "barrier's_range_across_methods": {"eV": 0.13, "percent_of_their_mean": 21}, "repeats": [{"method": "Exact exchange with RPA correlation in our DFT code, on r²SCAN's orbitals, with a screening cutoff of 200 eV and at the same k-point and structures. The program warns of so coarse a mesh, but in one InGaZnO₄ cell a 2×2×2 one moved a level and two barriers by under 0.01 eV (about 1% of a barrier).", "barrier_eV": 0.6}], "zero-point_change_eV": -0.14, "rates": {"100 °C": {"prefactor_THz": 9300.0, "log10_of_the_rate_per_second": {"r²SCAN": 8.1, "HSE06": 7.8, "DD-PBE0": 7.7, "HISS": 6.3, "HSE06, relaxed": 7.9}, "range_in_decades": 1.8, "H's_rate_over_D's": 3.3}, "250 °C": {"prefactor_THz": 3200.0, "log10_of_the_rate_per_second": {"r²SCAN": 9.9, "HSE06": 9.7, "DD-PBE0": 9.6, "HISS": 8.6, "HSE06, relaxed": 9.7}, "range_in_decades": 1.3, "H's_rate_over_D's": 2.4}, "400 °C": {"prefactor_THz": 1900.0, "log10_of_the_rate_per_second": {"r²SCAN": 10.9, "HSE06": 10.7, "DD-PBE0": 10.7, "HISS": 9.9, "HSE06, relaxed": 10.8}, "range_in_decades": 1.0, "H's_rate_over_D's": 2.0}}, "notes": ["Its prefactor is unusually large, as the modes are much softer at the saddle. The harmonic rate may be too high."]}, {"hop": "the proton moves to another O", "saddles_on_the_way": 2, "H_moves_Å": [2.61], "film's_change": {"furthest_move": "Zn by 1.00 Å", "move_over_0.5_Å": "2 Zn and 3 O", "bonds_broken": "2 Zn–O", "bonds_made": "4 Zn–O"}, "saddle": {"its_unstable_mode_moves_most": "H", "hydrogen": [{"nearest_O_Å": 1.221, "next_O_Å": 1.28, "between_those_O_Å": 2.5, "nearest_O's_metals": "Zn at 2.05 Å (4 O), Zn at 2.10 Å (4 O), Zn at 2.11 Å (4 O)", "Bader_charge_e": 0.6}], "atoms_within_3.5_Å_of_the_moving_H_xyz": "H 0.00 0.00 0.00; O -0.35 0.75 0.90; O 0.44 -0.66 -1.01; Zn 1.66 0.70 1.54; Zn -1.48 2.03 -0.32; Zn 0.39 0.58 -2.53; Zn 0.32 -1.99 1.70; O 2.05 -1.21 1.20; Zn 2.31 -1.29 -0.69; O -1.07 -2.53 0.36; In -1.23 -1.95 -1.73; O -1.18 1.65 -2.17; Zn -0.81 0.65 2.89; O 2.33 2.02 0.26", "imaginary_wavenumber_cm⁻¹": 1105}, "end": {"hydrogen_is": "a hydroxyl", "hydrogen": [{"nearest_O_Å": 0.971, "next_O_Å": 2.56, "between_those_O_Å": 3.48, "nearest_O's_metals": "Zn at 2.08 Å (4 O), Zn at 2.13 Å (4 O), Zn at 2.29 Å (4 O)", "Bader_charge_e": 0.55}]}, "end_over_the_start_eV": {"r²SCAN": -0.25, "HSE06": -0.27, "DD-PBE0": -0.27, "HISS": -0.3, "HSE06, relaxed": -0.27}, "barrier_eV": {"r²SCAN": 0.76, "HSE06": 0.84, "DD-PBE0": 0.85, "HISS": 1.04, "HSE06, relaxed": 0.84}, "barrier's_range_across_methods": {"eV": 0.29, "percent_of_their_mean": 33}, "zero-point_change_eV": -0.16, "rates": {"100 °C": {"prefactor_THz": 1500.0, "log10_of_the_rate_per_second": {"r²SCAN": 5.0, "HSE06": 3.9, "DD-PBE0": 3.7, "HISS": 1.1, "HSE06, relaxed": 3.9}, "range_in_decades": 3.9, "H's_rate_over_D's": 4.7}, "250 °C": {"prefactor_THz": 340.0, "log10_of_the_rate_per_second": {"r²SCAN": 7.3, "HSE06": 6.5, "DD-PBE0": 6.4, "HISS": 4.5, "HSE06, relaxed": 6.5}, "range_in_decades": 2.8, "H's_rate_over_D's": 2.8}, "400 °C": {"prefactor_THz": 180.0, "log10_of_the_rate_per_second": {"r²SCAN": 8.6, "HSE06": 8.0, "DD-PBE0": 7.9, "HISS": 6.4, "HSE06, relaxed": 8.0}, "range_in_decades": 2.1, "H's_rate_over_D's": 2.2}}}, {"hop": "the proton moves to another O", "saddles_on_the_way": 2, "at_the_highest": "a rearrangement on the way", "H_moves_Å": [2.89], "film's_change": {"furthest_move": "Zn by 0.90 Å", "move_over_0.5_Å": "2 Zn and 5 O", "bonds_broken": "3 Zn–O", "bonds_made": "4 Zn–O"}, "saddle": {"its_unstable_mode_moves_most": "Zn", "hydrogen": [{"nearest_O_Å": 0.985, "next_O_Å": 2.06, "between_those_O_Å": 2.89, "nearest_O's_metals": "Zn at 1.87 Å (3 O), Zn at 2.07 Å (4 O), In at 2.20 Å (5 O)", "Bader_charge_e": 0.61}], "atoms_within_3.5_Å_of_the_moving_H_xyz": "H 0.00 0.00 0.00; O -0.04 0.93 -0.31; O -1.18 -1.42 0.92; Zn -1.90 1.03 -0.20; O 0.64 -1.54 -1.43; O 1.83 -0.16 1.21; Zn 1.15 1.63 1.23; In 0.92 0.42 -2.22; Zn 0.46 -1.34 2.11; Zn -0.26 -2.78 -0.11; In 2.53 -1.74 -0.25; O -3.03 -0.45 -0.89; O 1.31 -2.80 1.19; O -0.93 0.24 -3.21", "imaginary_wavenumber_cm⁻¹": 80}, "end": {"hydrogen_is": "a hydroxyl", "hydrogen": [{"nearest_O_Å": 0.987, "next_O_Å": 1.79, "between_those_O_Å": 2.6, "nearest_O's_metals": "Zn at 1.97 Å (4 O), Zn at 2.11 Å (4 O), In at 2.19 Å (5 O)", "Bader_charge_e": 0.59}]}, "end_over_the_start_eV": {"r²SCAN": 0.52, "HSE06": 0.49, "DD-PBE0": 0.49, "HISS": 0.44, "HSE06, relaxed": 0.49}, "barrier_eV": {"r²SCAN": 0.91, "HSE06": 0.94, "DD-PBE0": 0.94, "HISS": 0.92, "HSE06, relaxed": 0.94}, "barrier's_range_across_methods": {"eV": 0.04, "percent_of_their_mean": 4}, "zero-point_change_eV": 0.03, "rates": {"100 °C": {"prefactor_THz": 11.0, "log10_of_the_rate_per_second": {"r²SCAN": 0.8, "HSE06": 0.3, "DD-PBE0": 0.3, "HISS": 0.6, "HSE06, relaxed": 0.3}, "range_in_decades": 0.5, "H's_rate_over_D's": 0.8}, "250 °C": {"prefactor_THz": 16.0, "log10_of_the_rate_per_second": {"r²SCAN": 4.4, "HSE06": 4.1, "DD-PBE0": 4.1, "HISS": 4.3, "HSE06, relaxed": 4.1}, "range_in_decades": 0.3, "H's_rate_over_D's": 0.8}, "400 °C": {"prefactor_THz": 19.0, "log10_of_the_rate_per_second": {"r²SCAN": 6.5, "HSE06": 6.2, "DD-PBE0": 6.3, "HISS": 6.4, "HSE06, relaxed": 6.2}, "range_in_decades": 0.3, "H's_rate_over_D's": 0.9}}}]}, {"charge": "−1", "start": {"hydrogen_is": "H on metal", "hydrogen": [{"nearest_O_Å": 2.504, "its_metals": "Zn at 1.65 Å (3 O), Zn at 1.72 Å (3 O), Zn at 2.11 Å (4 O)", "Bader_charge_e": -0.47}]}, "search": "22 relaxations at neighbouring places, 17 NEBs and 20 saddles", "ionising": "It can give electrons to the conduction band, as it becomes a hydroxyl. In r²SCAN the lowest such way found has its top 0.82 eV over the start. That is only an upper bound, and has no rate, since the band lies well over its true edge at this k-point.", "hops": [{"hop": "H moves among the metals", "saddles_on_the_way": 3, "at_the_highest": "a rearrangement on the way", "H_moves_Å": [3.76], "film's_change": {"furthest_move": "O by 0.91 Å", "move_over_0.5_Å": "2 O and 1 Zn", "bonds_made": "1 Zn–O"}, "saddle": {"its_unstable_mode_moves_most": "H", "hydrogen": [{"nearest_O_Å": 2.454, "its_metals": "Zn at 1.85 Å (3 O), Zn at 2.09 Å (4 O)", "Bader_charge_e": -0.46}], "atoms_within_3.5_Å_of_the_moving_H_xyz": "H 0.00 0.00 0.00; Zn 0.53 -1.77 0.14; Zn 1.07 1.68 -0.61; O 2.22 -0.99 -0.38; O -1.76 -1.53 1.20; In -2.20 -1.33 -0.83; O 0.59 1.12 -2.52; Zn -1.38 1.06 -2.26; Zn -1.47 -0.24 2.60; O -0.72 1.51 2.66; O 1.69 2.36 1.29; O -0.76 -3.00 -0.79; O -2.88 0.91 -1.04; O -0.50 3.10 -0.65; Zn -0.72 2.86 1.33; Zn 1.20 1.22 2.82; O -1.57 -0.84 -2.78", "imaginary_wavenumber_cm⁻¹": 128}, "end": {"hydrogen_is": "H on metal", "hydrogen": [{"nearest_O_Å": 2.617, "its_metals": "Zn at 1.64 Å (4 O)", "Bader_charge_e": -0.43}]}, "end_over_the_start_eV": {"r²SCAN": 0.49, "HSE06": 0.59, "DD-PBE0": 0.59, "HISS": 0.71, "HSE06, relaxed": 0.58}, "barrier_eV": {"r²SCAN": 0.79, "HSE06": 0.88, "DD-PBE0": 0.88, "HISS": 1.04, "HSE06, relaxed": 0.88}, "barrier's_range_across_methods": {"eV": 0.25, "percent_of_their_mean": 28}, "repeats": [{"method": "Exact exchange with RPA correlation in our DFT code, on r²SCAN's orbitals, with a screening cutoff of 200 eV and at the same k-point and structures. The program warns of so coarse a mesh, but in one InGaZnO₄ cell a 2×2×2 one moved a level and two barriers by under 0.01 eV (about 1% of a barrier).", "barrier_eV": 0.83}], "zero-point_change_eV": -0.11, "other_saddles_that_slow_it": [{"over_r²SCAN's_highest_eV": {"r²SCAN": -0.04, "HSE06": -0.03, "DD-PBE0": -0.04, "HISS": -0.11}, "imaginary_wavenumber_cm⁻¹": 196, "zero-point_change_eV": -0.06, "prefactor_THz": {"100 °C": 59.0, "250 °C": 43.0, "400 °C": 37.0}}], "rates": {"100 °C": {"prefactor_THz": 640.0, "log10_of_the_rate_per_second": {"r²SCAN": 3.5, "HSE06": 2.3, "DD-PBE0": 2.3, "HISS": 0.6, "HSE06, relaxed": 2.3}, "range_in_decades": 2.9, "H's_rate_over_D's": 1.7}, "250 °C": {"prefactor_THz": 350.0, "log10_of_the_rate_per_second": {"r²SCAN": 6.3, "HSE06": 5.4, "DD-PBE0": 5.4, "HISS": 4.3, "HSE06, relaxed": 5.4}, "range_in_decades": 2.0, "H's_rate_over_D's": 1.5}, "400 °C": {"prefactor_THz": 260.0, "log10_of_the_rate_per_second": {"r²SCAN": 7.8, "HSE06": 7.2, "DD-PBE0": 7.2, "HISS": 6.3, "HSE06, relaxed": 7.1}, "range_in_decades": 1.5, "H's_rate_over_D's": 1.4}}, "notes": ["At the end, in r²SCAN, the highest filled level lies over the conduction edge or within 0.3 eV of it, so in a larger cell the band may take its electrons.", "Its rates, and H's over D's (in r²SCAN), count the other saddle given too, while the barrier and the prefactor beside them are those of r²SCAN's highest alone. A height over it is from single points at both saddles, as the search left them, with spin tested only at a narrow gap. Relaxed HSE06 takes HSE06's."]}, {"hop": "H moves among the metals", "saddles_on_the_way": 1, "H_moves_Å": [3.82], "film's_change": {"furthest_move": "O by 0.86 Å", "move_over_0.5_Å": "2 O and 1 Zn", "bonds_made": "1 Zn–O"}, "saddle": {"its_unstable_mode_moves_most": "H", "hydrogen": [{"nearest_O_Å": 2.155, "its_metals": "Zn at 1.52 Å (2 O), Zn at 1.75 Å (4 O)", "Bader_charge_e": -0.36}], "atoms_within_3.5_Å_of_the_moving_H_xyz": "H 0.00 0.00 0.00; Zn -1.02 1.12 0.17; Zn 0.65 -1.27 -1.02; O 0.48 -1.95 0.77; O 0.30 2.47 -0.43; Zn -1.39 -1.79 1.24; Zn 1.80 -0.98 1.89; O 1.98 -0.05 -1.97; O -1.02 -1.36 -2.23; Zn 1.12 1.70 -2.07; O -2.76 1.41 0.66; O 0.98 0.21 3.11; Zn -1.39 0.45 -3.04", "imaginary_wavenumber_cm⁻¹": 74}, "end": {"hydrogen_is": "H on metal", "hydrogen": [{"nearest_O_Å": 2.409, "its_metals": "Zn at 1.69 Å (3 O), Zn at 2.01 Å (4 O), Zn at 2.02 Å (4 O)", "Bader_charge_e": -0.44}]}, "end_over_the_start_eV": {"r²SCAN": 0.36, "HSE06": 0.45, "DD-PBE0": 0.45, "HISS": 0.55, "HSE06, relaxed": 0.41}, "barrier_eV": {"r²SCAN": 0.9, "HSE06": 1.02, "DD-PBE0": 1.02, "HISS": 1.04, "HSE06, relaxed": 0.98}, "barrier's_range_across_methods": {"eV": 0.14, "percent_of_their_mean": 14}, "zero-point_change_eV": 0.02, "rates": {"100 °C": {"prefactor_THz": 2.9, "log10_of_the_rate_per_second": {"r²SCAN": 0.3, "HSE06": -1.3, "DD-PBE0": -1.4, "HISS": -1.6, "HSE06, relaxed": -0.8}, "range_in_decades": 1.9, "H's_rate_over_D's": 1.0}, "250 °C": {"prefactor_THz": 3.5, "log10_of_the_rate_per_second": {"r²SCAN": 3.8, "HSE06": 2.7, "DD-PBE0": 2.7, "HISS": 2.5, "HSE06, relaxed": 3.1}, "range_in_decades": 1.3, "H's_rate_over_D's": 1.0}, "400 °C": {"prefactor_THz": 3.8, "log10_of_the_rate_per_second": {"r²SCAN": 5.8, "HSE06": 4.9, "DD-PBE0": 4.9, "HISS": 4.8, "HSE06, relaxed": 5.2}, "range_in_decades": 1.0, "H's_rate_over_D's": 1.0}}}]}], "note_on_the_runs": "A run of rough relaxations has up to four, with the time of all and the steps of the longest.", "run_times": ["rough r²SCAN relaxations of a search, in our DFT code, 11 runs (151 atoms): 107 to 842 s each on 4 vCPUs (AMD EPYC, Intel Xeon).", "rough r²SCAN bands, with their saddles and descents, in our DFT code, 42 runs (151 atoms): 57 to 2,347 s each on 8 vCPUs (AMD EPYC, Intel Xeon).", "rough r²SCAN bands, with their saddles and descents, in our DFT code, 20 runs (151 atoms): 110 to 2,898 s each on 4 vCPUs (AMD EPYC, Intel Xeon).", "r²SCAN saddle search and single point, in our DFT code, 6 runs (151 atoms): 508 to 663 s each on 8 vCPUs (Intel Xeon).", "single points in HSE06, DD-PBE0, HISS, with the search for lower states, in our DFT code, 10 runs (151 atoms): 38 to 53 s each on one H100.", "HSE06 saddle search and single point, in our DFT code, 5 runs (151 atoms): 26 to 61 s each on one H100.", "r²SCAN relaxation and single point, in our DFT code, 5 runs (151 atoms): 461 to 561 s each on 8 vCPUs (Intel Xeon).", "HSE06 relaxation and single point, in our DFT code, 5 runs (151 atoms): 21 to 29 s each on one H100.", "the whole cell's rough r²SCAN force constants, by finite differences, in our DFT code, 8 runs (151 atoms): 147 to 181 s each on one H100.", "single point with r²SCAN, then the RPA, in our DFT code, 4 runs (151 atoms): 69 to 80 s each on one H100.", "single points in r²SCAN, HSE06, DD-PBE0, HISS, with the search for lower states, in our DFT code, 2 runs (151 atoms): 41 to 61 s each on one H100."]}